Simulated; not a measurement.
{"formula": "C13H9IN2O2", "space_group": "P-1", "property": "orbital make-up of the electronic states", "method": {"name": "r²SCAN+rVV10, with Löwdin's projections of the states", "program": "our DFT code", "known_error": "In our tests on 61 crystals, our DFT code and VASP agreed within 0.05 eV on a centre and 1 point on a share nine times in ten, but another choice of orbitals often changes a share by 10 to 60% of itself, and typically moves a centre by 0.1 eV, or by 0.3 for an early metal's d and 0.7 for a metal's p."}, "notes": ["Our DFT code projects the states on free atoms' orbitals, made orthogonal by Löwdin's method, and our own script averages over energy, so counts and shares are approximate.", "A shell's centre is the mean energy of the middle 80% of its filled states, over all its element's atoms, and its marks are the means around their 10% and 90% points. Its count includes its share of the bonds, so a formally empty shell has one too.", "What a shell has below the lowest energy that is counted, as in the 2s bands of N, O and F, is left out, so its count can be short.", "Energies are from the valence-band top, and states are counted down to −12 eV. A shell may have gaps between its marks, so its centre is a mean and needn't be a level. Weight in a distant band can pull a mark far out, and the centre too.", "The shares of the highest filled and the lowest empty state are means over any states that are degenerate with them. Those within 0.3 eV can differ, since a flatter band nearby can outweigh that state.", "The rest of the states lies in shells that aren't named, such as most elements' outer s, or in no orbital, as between the atoms.", "These states are calculated without spin–orbit coupling, which would split I 5p.", "The remaining notes are on the crystal's structure and ground state.", "In a crystal of molecules, the gap in r²SCAN+rVV10 was typically 35 to 45% narrower than by G₀W₀ in our tests."], "structure": {"cell": {"a": 7.683, "b": 8.323, "c": 11.224, "alpha": 82.14, "beta": 70.78, "gamma": 61.46}, "sites": [["C", "2i", 0.0533, 0.3838, 0.2872], ["C", "2i", 0.0806, 0.2396, 0.5249], ["C", "2i", 0.0901, 0.7241, 0.5143], ["C", "2i", 0.1004, 0.1612, 0.6464], ["C", "2i", 0.1037, 0.653, 0.632], ["C", "2i", 0.2235, 0.3502, 0.3242], ["C", "2i", 0.2367, 0.2785, 0.4414], ["C", "2i", 0.241, 0.0728, 0.81], ["C", "2i", 0.2491, 0.9005, 0.83], ["C", "2i", 0.2513, 0.1572, 0.9057], ["C", "2i", 0.2642, 0.0724, 0.0201], ["C", "2i", 0.2654, 0.8184, 0.9447], ["C", "2i", 0.2734, 0.9005, 0.0409], ["H", "2i", -0.0037, 0.1018, 0.6958], ["H", "2i", 0.0404, 0.442, 0.1963], ["H", "2i", 0.2387, 0.6206, 0.6599], ["H", "2i", 0.2459, 0.8305, 0.7569], ["H", "2i", 0.2482, 0.2899, 0.8894], ["H", "2i", 0.2718, 0.139, 0.0934], ["H", "2i", 0.2914, 0.8292, 0.1276], ["H", "2i", 0.3434, 0.3827, 0.2621], ["H", "2i", 0.3683, 0.2504, 0.4719], ["O", "2i", 0.2711, 0.5723, 0.0696], ["O", "2i", 0.2806, 0.5617, 0.8758], ["N", "2i", 0.2283, 0.1618, 0.6961], ["N", "2i", 0.2735, 0.6383, 0.9647], ["I", "2i", 0.3465, 0.761, 0.3976]], "relaxed_in": "r²SCAN+rVV10", "starting_structure": "a measured one from the Crystallography Open Database"}, "values": {"filled_shells": {"C 2p": {"electrons_per_atom": 2.8, "centre_eV": -4.77, "lower_mark_eV": -9.3, "upper_mark_eV": -1.1}, "H 1s": {"electrons_per_atom": 0.7, "centre_eV": -5.8, "lower_mark_eV": -9.7, "upper_mark_eV": -3.0}, "O 2p": {"electrons_per_atom": 4.4, "centre_eV": -3.84, "lower_mark_eV": -8.6, "upper_mark_eV": -1.6}, "N 2p": {"electrons_per_atom": 2.7, "centre_eV": -5.34, "lower_mark_eV": -9.1, "upper_mark_eV": -0.7}, "I 5p": {"electrons_per_atom": 4.9, "centre_eV": -1.45, "lower_mark_eV": -4.2, "upper_mark_eV": -0.2}}, "shares_within_0.3_eV_of_the_valence_band_top_percent": {"C 2p": 57, "I 5p": 29, "N 2p": 11, "H 1s": 1, "the rest": 2}, "shares_within_0.3_eV_of_the_conduction_band_bottom_percent": {"O 2p": 41, "C 2p": 29, "N 2p": 26, "the rest": 3}, "shares_of_the_highest_filled_state_percent": {"C 2p": 58, "I 5p": 33, "N 2p": 6, "H 1s": 1, "the rest": 1}, "shares_of_the_lowest_empty_state_percent": {"O 2p": 43, "C 2p": 29, "N 2p": 25, "the rest": 2}}, "ground_state": {"method": "r²SCAN+rVV10", "program": "our DFT code", "energy_above_hull_meV_per_atom": 405, "magnetic_order": "none"}, "run_times": {"this_property": ["Our DFT code, r²SCAN+rVV10 single point with density of states (54 atoms, 48 k-points, 432-point k-mesh for the density of states): 3.0 min on 16 vCPUs (AMD EPYC)."]}}